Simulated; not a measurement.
{"formula": "Pd2RuF8", "space_group": "C2/m", "property": "altermagnetism and spin splitting", "method": {"name": "r²SCAN", "program": "dft", "known_error": "Its classing of a given order agreed with a second analysis for all 137 antiferromagnets in our tests, so it is as sure as the calculated order and structure."}, "notes": ["The remaining notes are on the crystal's structure and ground state.", "r²SCAN can choose the wrong magnetic order, or give one to a crystal that really has none."], "caution": "The crystal's structure or ground state is in some doubt; see the notes after the results.", "structure": {"cell": {"a": 9.386, "b": 7.006, "c": 4.427, "beta": 94.41}, "sites": [["Pd", "4i", 0.3752, 0, 0.7544], ["Ru", "2a", 0, 0, 0], ["F", "4i", 0.1426, 0, 0.7249], ["F", "4i", 0.3957, 0, 0.2553], ["F", "8j", 0.1128, 0.193, 0.227]], "relaxed_in": "r²SCAN", "starting_structure": "a calculated one from the Alexandria database"}, "values": {"is_altermagnet": false, "largest_spin_moment_within_a_sphere_μB": 1.32}, "ground_state": {"method": "r²SCAN", "program": "dft", "energy_above_hull_meV_per_atom": 42, "magnetic_order": "antiferromagnetic"}, "notes_on_the_results": {"notes": ["In the calculated order, spins are parallel out to 3.07 Å, and opposed in all of the Pd–Pd pairs at 3.37 Å and in all of the Pd–Ru pairs at 3.76 Å. The real crystal's pattern can be another.", "It isn't an altermagnet, since a translation takes one spin's atoms to the other's, which makes the two spins' bands the same at every k-point. None of the orders that were searched is one.", "The remaining notes are on the crystal's structure and ground state.", "Without a U, the gap in r²SCAN of a compound with moments on an open d shell can be several times too narrow.", "The ground state leaves out spin–orbit coupling, which is strong on Ru, and can change or remove the moments, and with them the order and any gap."]}}